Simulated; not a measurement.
{"formula": "AlSb", "space_group": "F-43m", "property": "the optical frequencies, with the atoms that move in each", "method": {"name": "lattice dynamics at Γ, starting from the crystal as relaxed in rVV10", "program": "VASP 6.6.1", "run_in": "rVV10", "as_run": ["VASP calculated the vibrations at Γ from displacements in rVV10, for the relaxed crystal."], "in_general": "The harmonic frequencies at the zone centre of the primitive cell are calculated in the ground state's own method and magnetic order, for a metal or an insulator. They leave out the longitudinal shift, anharmonicity and the rest of the zone, so they can't show that a crystal is stable. Against 15 or more crystals' measurements, r²SCAN's and HSE06's highest frequency was typically 2 or 3% off, more if soft. Our DFT code gives the force constants, or VASP the forces on displaced atoms, from which our own scripts take them. The scripts impose the crystal's symmetry and the acoustic sum rule, and find the modes."}, "notes": ["VASP calculated the vibrations at Γ from displacements in rVV10, for the relaxed crystal."], "structure": {"cell": {"a": 6.25}, "sites": [["Al", "4a", 0, 0, 0], ["Sb", "4c", 0.25, 0.25, 0.25]], "relaxed_in": "rVV10", "starting_structure": "a measured one from the Crystallography Open Database"}, "values": {"lowest_optical_vibration_at_Γ_in_cm⁻¹": 300, "highest_vibration_at_Γ_without_the_longitudinal_shift_in_cm⁻¹": 300}, "notes_on_the_results": {"notes": ["Optical vibrations at Γ in cm⁻¹: 300 (×3). Its kinetic energy is 82% Al and 18% Sb. In a polar crystal these are the transverse frequencies.", "Each element's frequency in cm⁻¹, if one of its atoms moved in every primitive cell, all in step, with the other atoms held, as a root mean square over sites and directions: Al 272 and Sb 128. The root mean square of all the frequencies at Γ, with the three acoustic ones as zero, is 212 cm⁻¹."]}, "run_times": {"this_calculation": ["VASP, rVV10 forces in one displaced cell for Γ phonons, 2 runs (2 atoms, 7×7×7 k-mesh): 17 to 18 s each on 16 vCPUs (AMD EPYC)."]}}